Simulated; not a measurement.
{"formula": "Cs4PbBr6", "space_group": "R-3c", "property": "relaxed structure and ground state", "method": {"name": "BLYP", "program": "dft", "in_general": "The crystal is relaxed with density functional theory in a plane-wave PAW code, using BLYP, a GGA functional, with spin. DFT starts from a learned potential's guess (PET-MAD or PET-OMat) where that lies near the starting structure, and from the starting structure too where the guess goes far. A few collinear magnetic orders are tried wherever a moment survives, and the relaxation keeps the starting symmetry unless such an order lowers it. All this is at 0 K, for perfectly ordered crystals, without zero-point energy, spin–orbit coupling, a Hubbard U or long-range dispersion forces.", "caveats": ["Spin–orbit coupling, which is left out, may narrow this gap. In our tests on 186 insulators with lead, pooled over methods from PBE and r²SCAN to hybrids and G₀W₀, it took 0.3 eV off the gap in the median, and up to 1.4."]}, "values": {"volume_Å3_per_atom": 49.46, "density_g_per_cm3": 3.72, "formation_energy_eV_per_atom": -1.671, "band_gap_eV": 3.9, "least_direct_gap_eV": 3.91, "magnetic_order": "none"}, "structure": {"cell": {"a": 14.495, "c": 17.94}, "sites": [["Cs", "6a", 0, 0, 0.25], ["Cs", "18e", 0.3733, 0, 0.25], ["Pb", "6b", 0, 0, 0], ["Br", "36f", 0.0297, 0.189, 0.399]], "relaxed_in": "BLYP", "starting_structure": "a measured one from the Crystallography Open Database", "before_relaxation": {"space_group": "R-3c", "cell": {"a": 13.722, "c": 17.299}, "sites": [["Cs", "6a", 0, 0, 0.25], ["Cs", "18e", 0.3751, 0, 0.25], ["Pb", "6b", 0, 0, 0], ["Br", "36f", 0.029, 0.1926, 0.3985]]}}, "measured": ["Measured at an unlisted temperature: a = 13.722 Å and c = 17.299 Å (Chemistry of Materials, 2017; COD 4002857). The relaxed volume is 15.7% larger. In the measured cell, the relaxed fractional coordinates put every atom within 0.06 Å of its measured place."], "notes_on_the_results": {"notes": ["Relaxed Cs₄PbBr₆: space group R-3c, 22 atoms in the primitive cell, 49.46 Å³ per atom, 3.72 g/cm³", "Neighbours: Cs1 has 6 Br at 3.70 Å [distorted CsBr₆ trigonal prism]. Cs2 has 8 Br at 3.88 to 4.07 Å. Pb has 6 Br at 3.13 Å [PbBr₆ octahedron]. Br has 1 Pb at 3.13 Å and 5 Cs at 3.70 to 4.07 Å.", "Formation energy: −1.671 eV per atom, from bcc Cs (space group Im-3m), fcc Pb (space group Fm-3m) and solid Br₂ (space group Cmce).", "Magnetism: no moments survive from a start with parallel spins.", "Band gap (BLYP): 3.90 eV, indirect, from the zone-boundary point k = (0, 0, 1.5) to Γ. The least direct gap is 3.91 eV, at Γ. Spin–orbit coupling, which is left out, may narrow this gap. In our tests on 186 insulators with lead, pooled over methods from PBE and r²SCAN to hybrids and G₀W₀, it took 0.3 eV off the gap in the median, and up to 1.4. Here k is in the reciprocal axes of the conventional cell."]}, "run_times": {"this_calculation": ["The learned potential PET-MAD, first guess at the structure, which DFT may not use (22 atoms): 13 s on 4 vCPUs (AMD EPYC).", "BLYP single point (22 atoms, 3×3×3 k-mesh, spin-polarised): 55 s on 4 vCPUs (Intel Xeon).", "BLYP relaxation, 2 runs (22 atoms): 8 s (3×3×3 k-mesh, 6 steps) and 10 s (54 k-points, 2 steps) on 16 vCPUs (AMD EPYC).", "BLYP single point with band energies, 4 runs (22 atoms, 3×3×3 k-mesh): from 8 s (bands at 15 k-points) to 46 s (bands at 24 k-points) on 16 vCPUs, summing to 74 s.", "Together these used 29 vCPU-minutes."]}}